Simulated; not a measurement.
{"formula": "Ca2TeO5", "space_group": "C2/c", "property": "Bader charges", "method": {"name": "r²SCAN, with Bader's analysis of the density", "program": "our DFT code", "known_error": "In our tests on over 100 crystals, our DFT code's and VASP's mean charges of an element differed by 0.01 e in the median, and by about 0.3 e at most, in perchlorates, where our DFT code's match a calculation with all the electrons."}, "notes": ["A Bader charge is not an oxidation state: in a salt it's usually smaller, and in an alloy it also counts how the atoms share the space.", "Our own script averages the atoms' charges, and gives any maximum of the density on a bond between two like atoms of a non-metal or metalloid to those atoms.", "The values leave out spin–orbit coupling.", "The remaining notes are on the crystal's structure and ground state.", "The gap in r²SCAN is typically 20 to 30% too narrow, by our tests."], "structure": {"cell": {"a": 12.021, "b": 5.632, "c": 7.229, "beta": 123.25}, "sites": [["Ca", "8f", 0.1566, 0.48, 0.4923], ["Te", "4a", 0, 0, 0], ["O", "4e", 0, 0.84, 0.25], ["O", "8f", 0.0559, 0.3009, 0.1358], ["O", "8f", 0.1813, 0.0907, 0.6264]], "relaxed_in": "r²SCAN", "starting_structure": "a calculated one from the Open Quantum Materials Database"}, "values": {"mean_charges_e": {"Ca": 1.62, "Te": 3.4, "O": -1.33}, "mean_basin_volumes_Å3": {"Ca": 12.3, "Te": 8.6, "O": 13.8}}, "ground_state": {"method": "r²SCAN", "program": "our DFT code", "energy_above_hull_meV_per_atom": 40, "magnetic_order": "none"}, "notes_on_the_results": {"notes": ["The remaining notes are on the crystal's structure and ground state.", "Another structure of this formula, one built by analogy with a form of Ca₂UO₅, in space group P2_1/c, lies 38 meV per atom below the crystal."]}, "run_times": {"this_property": ["Our DFT code, r²SCAN single point with Bader charges (16 atoms, 192 k-points): 8 s on 16 vCPUs (AMD EPYC)."]}}